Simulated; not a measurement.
{"formula": "CaPdO3", "space_group": "Imma", "property": "orbital make-up of the electronic states", "method": {"name": "r²SCAN, with Löwdin's projections of the states", "program": "our DFT code", "known_error": "In our tests on 61 crystals, our DFT code and VASP agreed within 0.05 eV on a centre and 1 point on a share nine times in ten, but another choice of orbitals often changes a share by 10 to 60% of itself, and typically moves a centre by 0.1 eV, or by 0.3 for an early metal's d and 0.7 for a metal's p."}, "notes": ["Our DFT code projects the states on free atoms' orbitals, made orthogonal by Löwdin's method, and our own script averages over energy, so counts and shares are approximate.", "A shell's centre is the mean energy of the middle 80% of its filled states, over all its element's atoms, and its marks are the means around their 10% and 90% points. Its count includes its share of the bonds, so a formally empty shell has one too.", "What a shell has below the lowest energy that is counted, as in the 2s bands of N, O and F, is left out, so its count can be short.", "Energies are from the valence-band top, and states are counted down to −12 eV. A shell may have gaps between its marks, so its centre is a mean and needn't be a level. Weight in a distant band can pull a mark far out, and the centre too.", "The shares of the highest filled and the lowest empty state are means over any states that are degenerate with them. Those within 0.3 eV can differ, since a flatter band nearby can outweigh that state.", "The rest of the states lies in shells that aren't named, such as most elements' outer s, or in no orbital, as between the atoms. Most metals' empty p shells aren't projected on, so their neighbours' counts and shares take in part of that weight.", "The empty d shell of Ca is projected on for the shares, and not for the counts.", "The d shell of Ca is wide enough to take in part of the neighbours' states, so its weight in the filled states can be too high."], "caution": "The crystal's structure or ground state is in some doubt; see the notes after the results.", "structure": {"cell": {"a": 5.409, "b": 7.713, "c": 5.548}, "sites": [["Ca", "4e", 0, 0.25, 0.4841], ["Pd", "4a", 0, 0, 0], ["O", "4e", 0, 0.25, 0.8912], ["O", "8g", 0.25, 0.0665, 0.25]], "relaxed_in": "r²SCAN", "starting_structure": "a calculated one from the Open Quantum Materials Database"}, "values": {"filled_shells": {"Pd 4d": {"electrons_per_atom": 7.9, "centre_eV": -4.02, "lower_mark_eV": -6.4, "upper_mark_eV": -0.7}, "O 2p": {"electrons_per_atom": 5.0, "centre_eV": -2.79, "lower_mark_eV": -5.9, "upper_mark_eV": -0.7}}, "shares_within_0.3_eV_of_the_valence_band_top_percent": {"O 2p": 69, "Pd 4d": 28, "Ca 3d": 1, "the rest": 2}, "shares_within_0.3_eV_of_the_conduction_band_bottom_percent": {"Pd 4d": 47, "O 2p": 42, "Ca 3d": 2, "the rest": 9}, "shares_of_the_highest_filled_state_percent": {"O 2p": 73, "Pd 4d": 26, "the rest": 2}, "shares_of_the_lowest_empty_state_percent": {"Pd 4d": 47, "O 2p": 44, "the rest": 8}}, "ground_state": {"method": "r²SCAN", "program": "our DFT code", "energy_above_hull_meV_per_atom": 86, "magnetic_order": "none"}, "notes_on_the_results": {"notes": ["The remaining notes are on the crystal's structure and ground state.", "The crystal lies 86 meV per atom above another structure of this formula, one built by analogy with a form of CaRhO₃, in space group P2_1/m.", "In r²SCAN, a gap as narrow as this crystal's is often half the real one, or less."]}, "run_times": {"this_property": ["Our DFT code, r²SCAN single point with density of states, 2 runs (10 atoms, 7×7×7 k-mesh, 13×13×13 k-mesh for the density of states): 12 to 17 s each on 16 vCPUs (Intel Xeon).", "Of these, the runs added for the analysis of the shells (methods run: r²SCAN) used 4.5 vCPU-minutes.", "Of these, the runs added for the analysis of the band edges (methods run: r²SCAN) used 3.2 vCPU-minutes.", "A calculation may also rest on runs that weren't added for it."]}}